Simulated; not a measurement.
{"material": "amorphous Si₅₀Mg₂₇Al₂₃ oxide", "nominal_atomic_percent": {"Al": 8.8, "Mg": 10.33, "O": 61.76, "Si": 19.12}, "how_its_cells_were_made": "The learned potential PET-MAD-S 1.6 cooled 6 melts of about 99 atoms (starting temperature 3800 to 4200 K) at 83 to 92 K/ps, with its pressure corrected to DFT's, to 45% of their starting temperature, and then to 300 K in a few ps. VASP, in r²SCAN+rVV10 without spin, then relaxed each glass's atoms and volume at 0 K. Springs kept the hot anions from pairing. So fast a quench leaves more disorder than a real glass has, and the composition may really crystallise or unmix.", "cell": "Number 3 of 6. One cell's values scatter about the glass's.", "atoms_in_the_cell": {"Al": 8, "Mg": 11, "O": 61, "Si": 19}, "structure": {"method": "A learned potential's quench, last relaxed in r²SCAN+rVV10 by our DFT code.", "cubic_cell_side_angstrom": 10.699, "positions_angstrom": {"Al": [[1.55, 4.63, 8.87], [0.52, 3.68, 3.01], [5.47, 2.28, 6.8], [1.61, 7.67, 8.09], [9.02, 5.33, 0.92], [6.89, 9.88, 2.24], [8.88, 0.18, 0.2], [7.7, 5.94, 3.17]], "Mg": [[9.54, 7.11, 8.01], [8.17, 8.25, 4.8], [2.83, 6.32, 2.81], [2.15, 8.41, 4.98], [0.96, 0.56, 4.59], [0.2, 0.31, 8.97], [8.75, 1.6, 6.17], [1.14, 5.73, 5.68], [2.95, 2.22, 9.64], [7.91, 2.66, 2.37], [0.72, 7.04, 0.04]], "O": [[10.58, 5.82, 1.68], [1.18, 6.92, 3.86], [6.21, 0.45, 1.33], [8.39, 4.51, 2.33], [5.97, 10.06, 7.91], [7.72, 6.6, 1.26], [9.72, 1.18, 4.47], [7.03, 1.55, 7.33], [9.97, 5.93, 6.46], [8.16, 9.88, 3.59], [0.15, 10.48, 2.75], [1.54, 2.24, 3.66], [3.12, 4.62, 9.72], [6.0, 1.49, 9.63], [0.34, 9.43, 5.35], [8.78, 8.57, 6.59], [3.92, 2.66, 7.74], [6.73, 8.04, 9.85], [7.34, 2.45, 4.23], [6.03, 4.6, 3.41], [4.38, 9.38, 10.18], [9.73, 1.63, 10.13], [9.27, 7.27, 10.08], [3.54, 9.8, 6.93], [1.05, 3.16, 9.73], [3.95, 1.86, 0.48], [0.85, 6.22, 8.9], [9.95, 0.31, 7.2], [4.23, 2.79, 3.04], [0.19, 8.73, 7.95], [2.73, 10.31, 4.54], [5.59, 8.75, 5.59], [10.56, 4.43, 4.48], [3.86, 7.39, 4.04], [2.11, 8.36, 9.62], [5.89, 3.79, 6.05], [10.65, 3.0, 1.53], [2.16, 4.49, 3.04], [9.19, 7.06, 3.54], [2.23, 9.85, 1.07], [7.97, 5.01, 4.88], [8.06, 10.58, 9.39], [2.21, 0.33, 9.39], [3.19, 3.61, 5.27], [2.4, 6.43, 0.9], [2.11, 7.18, 6.53], [0.3, 8.17, 1.74], [6.67, 7.12, 4.03], [9.42, 4.3, 10.31], [6.19, 2.97, 1.26], [5.54, 9.07, 2.89], [4.74, 1.12, 5.71], [2.16, 1.41, 6.31], [10.49, 10.07, 0.1], [8.72, 0.95, 1.87], [8.08, 9.24, 1.01], [4.38, 4.96, 1.45], [4.69, 6.67, 10.32], [4.83, 7.82, 8.03], [1.68, 4.05, 7.21], [9.17, 3.38, 6.57]], "Si": [[2.77, 9.74, 10.2], [5.02, 9.1, 7.06], [2.85, 3.19, 3.75], [0.67, 9.72, 1.41], [3.59, 5.64, 0.17], [10.63, 6.98, 2.83], [2.72, 2.94, 6.67], [5.18, 3.81, 2.23], [5.49, 1.58, 0.48], [9.42, 4.63, 5.67], [9.33, 0.27, 3.24], [5.32, 8.05, 4.1], [3.37, 0.31, 5.82], [10.14, 9.48, 6.68], [10.37, 3.01, 10.62], [7.96, 7.83, 0.17], [6.77, 3.84, 4.75], [5.14, 8.02, 9.62], [6.85, 0.54, 8.6]]}}, "density": {"method": "The volume that VASP's r²SCAN+rVV10 gave after the learned potential's quench.", "known_error": "It was 4% from the measured density (root mean square) in 45 oxide glasses and dense films.", "g_per_cm3": 2.7}, "thermal_conductivity": {"method": "Calculated by the harmonic theory of Allen and Feldman, in r²SCAN+rVV10 without spin, by our plane-wave PAW DFT code. That relaxed the cell's atoms again at its volume, to 0.003 eV/Å, and found its force constants by perturbation theory, at 500 eV and Γ. They were interpolated to 4×4×4 wavevectors, with the long-ranged forces of the Born charges. A mode's diffusivity sums its couplings to the others by the heat flux, and we gave that sum's delta function a Gaussian's standard deviation of 1.5 meV, which is four spacings of the lower half of the modes. The modes have Bose–Einstein statistics, and the structure is frozen at every temperature. Anharmonicity, the long free paths of sound waves, any electrons' heat and a film's interfaces are left out.", "known_error": "It usually reads low, and it failed its check on films. For about 55 bulk oxide glasses at room temperature, it gave a median 0.8 of the measured value, and 0.65 to 1.1 for eight in ten. About a quarter of those were measured as diffusivities, which we multiplied by our own heat capacities. For 19 oxide and nitride films the median was 0.8 too, but that range was 0.5 to 1.6, and it predicted the changes between one laboratory's films no better than assuming none. In–Zn and In–Ga–Zn oxides read 0.45 to 0.75, and no oxide of Hf or Zr could be checked. Other temperatures are nearly unchecked, and the cold values can be much lower still, as Si₃N₄'s was at 100 K.", "at_300_k_w_per_m_k": 1.06, "along_x_y_and_z_at_300_k_w_per_m_k": [1.0, 1.04, 1.13], "by_temperature_w_per_m_k": {"100 K": 0.489, "150 K": 0.711, "200 K": 0.867, "250 K": 0.977, "300 K": 1.06, "400 K": 1.16, "500 K": 1.22, "600 K": 1.26}}, "dielectric_response": {"method": "Perturbation theory in r²SCAN+rVV10 by our DFT code, on a shifted 2×2×2 mesh, with the ions' part from the harmonic modes at Γ. One soft mode can dominate that part in a cell.", "known_error": "These weren't themselves checked against measurements. In 356 oxide cells both constants were a median 2% above those of a method in VASP, whose static constant erred by about 25% against measured oxides. That one was 1.6 to 1.8 times too high for five of nine films with much La or Zr, and only 0.4 to 0.6 of the four highest measured constants, those of Nb₂O₅, SrTa₂O₆, LaLuO₃ and a bismuth borate.", "electronic_dielectric_constant": 2.49, "static_dielectric_constant": 7.65, "mean_born_charges_e": {"Al": 2.72, "Mg": 2.05, "O": -1.69, "Si": 3.09}}, "run_times": ["r²SCAN+rVV10 relaxation, perturbation theory with a field and Allen–Feldman sums in our DFT code (99 atoms): 390 s on 16 vCPUs (AMD EPYC)."]}